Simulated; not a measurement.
{"formula": "YMn6Sn6", "space_group": "P6/mmm", "property": "magnetic moments under pressure", "method": {"name": "r²SCAN, from cells of slightly less and more volume with the shape and atoms relaxed, at 0 K", "program": "dft", "known_error": "In our tests of r²SCAN on three strongly magnetic metals, the net moment's fall with pressure was within 12% of the measured one in two of them, but three times too small in YFe₂, and in 29 crystals whose d ln m/d ln V was 1 or more, another meta-GGA found no magnetic order in half, and typically differed by a factor of two in the rest."}, "notes": ["r²SCAN can give V, Cr or Mn moments that are too large, or that the real metal lacks, and may then make it far too soft. In one test, on ten metals in which a third or more of the atoms were of those elements and had at least 1 μB, three bulk moduli were 24 to 43% below the measured ones, and the rest within 18%.", "The values leave out spin–orbit coupling.", "The remaining notes are on the crystal's structure and ground state.", "r²SCAN can give a metal moments that are too large, or that the real one lacks, and can choose the wrong order.", "r²SCAN's large moments on Mn made several metals' volumes over 5% too large in our tests."], "caution": "The crystal's structure or ground state is in some doubt; see the notes after the results.", "structure": {"cell": {"a": 5.682, "c": 9.142}, "sites": [["Y", "1a", 0, 0, 0], ["Mn", "6i", 0.5, 0, 0.247], ["Sn", "2c", "1/3", "2/3", 0], ["Sn", "2d", "1/3", "2/3", 0.5], ["Sn", "2e", 0, 0, 0.3358]], "relaxed_in": "r²SCAN", "starting_structure": "a calculated one from the Materials Project"}, "values": {"log_moment_slope_with_log_volume": 0.75, "hydrostatic_bulk_modulus_GPa": 57.1}, "ground_state": {"method": "r²SCAN", "program": "dft", "energy_above_hull_meV_per_atom": 4, "magnetic_order": "ferromagnetic", "kind_of_order_is_decided_in_this_method": false}, "notes_on_the_results": {"notes": ["With 2% less and more volume (steps of 0.02 in ln V), and the shape and atoms relaxed, in the same magnetic order, the pressure changes by +1.16 and −1.13 GPa, which is a bulk modulus of 57.1 GPa. Each 1% of volume changes a by 0.37% and c by 0.26%.", "The integral of the spin density's size, which is 1.94 μB per atom, changes by −1.60% when squeezed and by +1.40% when stretched, so d ln m/d ln V is 0.75. The net moment changes by −0.446 and +0.392 μB per formula unit.", "The remaining notes are on the crystal's structure and ground state.", "The magnetic order is undecided, since the lowest states are too close to rank with confidence."]}, "run_times": {"this_property": ["r²SCAN relaxation in a fixed cell, 5 runs (13 atoms, 486 k-points, spin-polarised): from 17 s (1 step) to 37 s (3 steps) on 16 vCPUs (AMD EPYC), summing to 2.2 min."]}}